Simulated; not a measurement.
{"formula": "Pt2CoGe", "space_group": "Fmmm", "property": "plasma frequency and Fermi velocity", "method": {"name": "r²SCAN", "program": "The DFT code and BoltzTraP2 26.3.1", "known_error": "In our tests on 28 metals, its plasma frequencies missed the measured ones by 13% in the median and were mostly too high, most of all in the magnets Fe and FeSn, at 1.7 and 2.6 times the measured."}, "notes": ["BoltzTraP2 interpolated the bands from 2763 irreducible k-points. The sums over the Fermi surface are at 300 K, without spin–orbit coupling. The plasma frequency is Drude's, unscreened. All electrons are taken to have one mean free path λ, which isn't calculated. Correlations that make electrons heavier are left out.", "These are the figures of the magnetic order that is given, and can change much with that order.", "The remaining notes are on the crystal's structure and ground state.", "r²SCAN puts the magnetic metals Cr, Fe and Co too low in energy beside many of their compounds, so one that has been made can seem unstable, most of all where that element is among its competing phases.", "r²SCAN can give a metal moments that are too large, or that the real one lacks, and can choose the wrong order."], "values": {"plasma_frequency_eV": 1.54, "rms_fermi_velocity_1e5_m_per_s": 2.5, "resistivity_times_mean_free_path_1e-16_ohm_m2": 57.8, "lowest_plasma_frequency_eV": 1.14, "highest_plasma_frequency_eV": 1.74, "resistivity_times_mean_free_path_along_best_axis_1e-16_ohm_m2": 46.2, "resistivity_times_mean_free_path_along_worst_axis_1e-16_ohm_m2": 82.3}, "structure": {"cell": {"a": 7.477, "b": 7.57, "c": 7.973}, "sites": [["Pt", "8f", 0.25, 0.25, 0.25], ["Pt", "8g", 0.1943, 0, 0], ["Co", "8h", 0, 0.3076, 0], ["Ge", "8i", 0, 0, 0.2589]], "relaxed_in": "r²SCAN", "starting_structure": "a calculated one from the Alexandria database"}, "ground_state": {"method": "r²SCAN", "program": "dft", "energy_above_hull_meV_per_atom": 90, "magnetic_order": "antiferromagnetic"}, "notes_on_the_results": {"notes": ["The plasma frequency is 1.74 eV along b, 1.67 along c and 1.14 along a, with a root mean square of 1.54. On their own k-mesh, these sums have 0.20 states per eV and atom at the Fermi level.", "The resistivity times λ is 46.2 × 10⁻¹⁶ Ω m² along b, 55.2 along c and 82.3 along a, with a harmonic mean of 57.8."]}, "run_times": {"this_property": ["r²SCAN single point with band energies, 17 runs (16 atoms, 392 k-points, spin-polarised): from 60 s (bands at 395 k-points) to 1.7 min (bands at 320 k-points) on 16 vCPUs (AMD EPYC), summing to 21 min.", "BoltzTraP2, band interpolation and Boltzmann transport, 5 runs (16 atoms, 14 bands): from 4 s (75 irreducible k-points) to 49 s (2,763 irreducible k-points) on 4 vCPUs (AMD EPYC), summing to 74 s.", "Together these used 5.8 vCPU-hours."]}}